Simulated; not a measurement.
{"formula": "BaCaCuO3", "space_group": "C2/m", "property": "lattice thermal conductivity", "of": {"temperature_K": 300}, "method": {"name": "the phonons' Boltzmann equation with three-phonon, four-phonon and isotope scattering but none by spins, and wave-like tunnelling between branches, on forces from r²SCAN", "program": "The DFT code, phono3py 4.13 and FourPhonon 1.3, with our own scripts for the force constants", "known_error": "In our test of r²SCAN near 300 K on 44 crystals that are bonded in three dimensions, it lay typically 13% above single crystals' measured values and 50% above polycrystals', and one in ten was off by a factor of 2. None of those was a metal or a magnet, or held hydrogen."}, "notes": ["Ba and Ca are ordered here on sites with like surroundings, over which a real sample may mix them at random. The conductivity is the ordered model's. Scattering by disorder is left out, so the disordered alloy's may be several times lower, above all where it mixes unlike masses.", "The conductivity is a mean over directions, for the perfect lattice as it is at 0 K, whether or not that survives to this temperature.", "The force constants were fitted to the forces in 58 randomly displaced supercells, with Born charges found by perturbation theory with PBEsol+U, on the crystal as relaxed in that, with a U of 7 eV on Cu.", "The strongest bonds set the cubic forces' share, which says little of a loosely held atom.", "The carriers' medians are weighted by the heat that each mode carries, and that of the free path needn't be the product of the other two. These medians follow whichever modes still carry the heat, so more scattering can raise them.", "Branches are counted from the lowest at each wavevector.", "The phonons' mesh has 910 wavevectors, and a listed mode's share of the heat is that of all its equivalent wavevectors together. The modes nearest Γ also stand for the longer waves that the mesh misses, so their shares, and those of the lowest frequencies, depend on the mesh.", "Tunnelling between branches is in the conductivity, and is left out of the shares of the heat and of the medians.", "The heat capacity and the diffusivity too are the vibrations' alone.", "Wavevectors q are in the reciprocal axes of the conventional cell.", "The remaining notes are on the crystal's structure and ground state.", "r²SCAN can choose the wrong magnetic order, or give one to a crystal that really has none."], "caution": "The crystal's structure or ground state is in some doubt; see the notes after the results.", "values": {"conductivity_W_per_m_K": 4.2, "conductivity_by_axis_W_per_m_K": {"a": 4.2, "b": 5.1, "c": 3.2}, "isotopically_pure_conductivity_W_per_m_K": 4.2, "conductivity_in_100_nm_grains_W_per_m_K": 3.0, "conductivity_by_axis_within_one_100_nm_grain_W_per_m_K": {"a": 2.9, "b": 4.0, "c": 2.3}, "frequency_below_which_heat_is_carried_in_100_nm_grains_cm-1": {"50%": 79, "90%": 290}, "percent_of_heat_by_the_lowest_three_branches_in_100_nm_grains": 58, "lattice_thermal_diffusivity_mm2_per_s": 1.7, "isochoric_heat_capacity_MJ_per_m3_K": 2.44, "heat_carriers": {"median_free_path_nm": 24, "median_speed_km_per_s": 2.8, "median_lifetime_ps": 7.9, "percent_of_heat_capacity_that_carries_half_the_heat": 0.81}, "frequency_below_which_heat_is_carried_cm-1": {"50%": 60, "90%": 218}, "percent_of_heat_by_frequency_cm-1": {"0 to 50": 39, "50 to 100": 34, "100 to 150": 9, "150 to 200": 6, "200 to 250": 3, "250 to 300": 2, "300 to 350": 1, "350 to 400": 2, "over 400": 4}, "percent_of_heat_by_branch": {"1": 16, "2": 33, "3": 21, "4": 4, "5": 3, "6": 2, "7 to 36": 22}, "modes_that_carry_the_most_heat": [{"branch": 2, "at": "q = (1/5, 0, 0)", "equivalent_wavevectors": 2, "frequency_cm-1": 19, "speed_km_per_s": 3.5, "lifetime_ps": 180, "percent_of_heat": 4.4}, {"branch": 2, "at": "q = (0, 1/13, 0)", "equivalent_wavevectors": 2, "frequency_cm-1": 23, "speed_km_per_s": 3.5, "lifetime_ps": 120, "percent_of_heat": 4.0}, {"branch": 3, "at": "q = (1/5, 1/13, 0)", "equivalent_wavevectors": 4, "frequency_cm-1": 50, "speed_km_per_s": 5.6, "lifetime_ps": 19, "percent_of_heat": 2.5}, {"branch": 3, "at": "q = (0, 0, 1/7)", "equivalent_wavevectors": 2, "frequency_cm-1": 37, "speed_km_per_s": 5.2, "lifetime_ps": 31, "percent_of_heat": 2.3}, {"branch": 3, "at": "q = (1/5, 0, −1/7)", "equivalent_wavevectors": 2, "frequency_cm-1": 40, "speed_km_per_s": 5.1, "lifetime_ps": 30, "percent_of_heat": 2.0}, {"branch": 3, "at": "q = (1/5, 0, 0)", "equivalent_wavevectors": 2, "frequency_cm-1": 31, "speed_km_per_s": 5.9, "lifetime_ps": 30, "percent_of_heat": 2.0}, {"branch": 2, "at": "q = (0, 1/13, 1/7)", "equivalent_wavevectors": 4, "frequency_cm-1": 32, "speed_km_per_s": 3.2, "lifetime_ps": 39, "percent_of_heat": 1.8}, {"branch": 2, "at": "q = (1/5, 1/13, −1/7)", "equivalent_wavevectors": 4, "frequency_cm-1": 33, "speed_km_per_s": 3.2, "lifetime_ps": 38, "percent_of_heat": 1.6}], "heat_capacity_weighted_anharmonic_linewidth_percent_of_frequency": 2.7, "cubic_forces_at_classical_thermal_displacements_percent_of_harmonic": 18, "four_phonon_percent_of_heat_carrying_phonons_scattering": 5, "tunnelling_percent_of_conductivity": 8}, "structure": {"cell": {"a": 12.998, "b": 3.91, "c": 7.148, "beta": 105.47}, "sites": [["Ba", "4i", 0.1447, 0, 0.0771], ["Ca", "4i", 0.1484, 0, 0.5685], ["Cu", "4i", 0.498, 0, 0.7137], ["O", "4i", 0.001, 0, 0.2859], ["O", "4i", 0.3418, 0, 0.6483], ["O", "4i", 0.3481, 0, 0.2024]], "relaxed_in": "r²SCAN", "starting_structure": "a calculated one from the Alexandria database"}, "ground_state": {"method": "r²SCAN", "program": "dft", "energy_above_hull_meV_per_atom": 39, "magnetic_order": "antiferromagnetic"}, "notes_on_the_results": {"notes": ["The forces are those of the antiferromagnetic state that was calculated, at 0 K. Its spins then have less symmetry than the crystal, so the fit averages the force constants over their domains, and misses the harmonic forces by 1.1%. Heat that the spins carry is left out, and so is their scattering of phonons. That scattering would lower the lattice's part, above all where the spins are disordered. In our test at 300 K, MnF₂, MnO and MnTe, and NiO and Fe₂O₃ with a U, came out at 0.7 to 1.4 times their measured conductivities, but Cr₂O₃ at 3.4 times.", "The conductivity would be 5% higher without four-phonon scattering, and 1% lower in the relaxation-time approximation.", "Our own correction for the longest sound waves, which phono3py's mesh samples poorly, gives 12% of the conductivity.", "The grains' walls are taken to scatter every phonon. The conductivity in grains includes 0.36 W/(m K) of tunnelling, which was calculated again with the walls' scattering added to the modes' widths. The values by axis within one grain include tunnelling.", "Tunnelling isn't calculated again for the mean values without four-phonon scattering and with one isotope of each element, but is held at 0.35 W/(m K).", "By the fitted force constants, the lowest optical mode at Γ is 84 cm⁻¹, moving the atoms mostly along b, with 97% of its kinetic energy on Ba; and the lowest mode of the waves that double the cell, at q = (0, 0, 1/2), is 54 cm⁻¹, moving the atoms mostly along b, with 81% of its kinetic energy on Ba and 10% on Cu. A mode can be low because its atoms are heavy, so these shares needn't show which atom is held most loosely.", "A separate calculation of its harmonic spectrum, by frozen waves, found no imaginary mode at its own wavevectors.", "The remaining notes are on the crystal's structure and ground state.", "Without a U, the gap in r²SCAN of a compound with moments on an open d shell can be several times too narrow."]}, "run_times": {"this_property": ["Drawing of randomly displaced supercells: 3 s on 4 vCPUs (AMD EPYC).", "r²SCAN single point, 62 runs (spin-polarised): from 16 s (72 atoms, 6 k-points) to 2.2 min (120 atoms, 12 k-points) on 16 vCPUs (AMD EPYC), summing to 56 min.", "PBEsol+U single point, 3 runs (24 atoms, spin-polarised): from 12 s (36 k-points) to 23 s (120 k-points) on 16 vCPUs (AMD EPYC), summing to 48 s.", "PBEsol+U single point, 2 runs (24 atoms, 18 k-points, spin-polarised, light settings): 11 s each on 4 vCPUs (AMD EPYC).", "PBEsol+U search for the lowest filling of the orbitals, 2 runs (24 atoms, 12 k-points, spin-polarised, light settings): 10 to 20 s each on 4 vCPUs (AMD EPYC).", "PBEsol+U relaxation (24 atoms, 36 k-points, spin-polarised, 5 steps): 18 s on 16 vCPUs (AMD EPYC).", "PBEsol+U single point with band energies, 3 runs (24 atoms, 120 k-points, spin-polarised): from 24 s (bands at 15 k-points) to 42 s (bands at 75 k-points) on 16 vCPUs (AMD EPYC), summing to 94 s.", "PBEsol+U DFPT permittivity and Born charges with their ground state (24 atoms, 75 k-points, further k-points of its own for the field's response, spin-polarised): 3.3 min on 16 vCPUs (AMD EPYC).", "phono3py and FourPhonon, phonon Boltzmann transport with three-phonon scattering and randomly sampled four-phonon processes, after a fit of force constants to given forces (12 atoms, 910 three-phonon q-points): 7.0 min on 16 vCPUs (Intel Xeon).", "Together these used 19 vCPU-hours."]}}